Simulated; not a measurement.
{"formula": "MgMnTe2", "space_group": "R3m", "property": "Bader charges", "method": {"name": "r²SCAN+rVV10, with Bader's analysis of the density", "program": "our DFT code", "known_error": "In our tests on over 100 crystals, our DFT code's and VASP's mean charges of an element differed by 0.01 e in the median, and by about 0.3 e at most, in perchlorates, where our DFT code's match a calculation with all the electrons."}, "notes": ["Sites are numbered by element in the order of the structure's list, and are given only where an element's atoms differ by 0.05 e or more.", "A Bader charge is not an oxidation state: in a salt it's usually smaller, and in an alloy it also counts how the atoms share the space.", "Our own script averages the atoms' charges, and gives any maximum of the density on a bond between two like atoms of a non-metal or metalloid to those atoms.", "The values leave out spin–orbit coupling.", "The remaining notes are on the crystal's structure and ground state.", "A non-collinear magnetic order, of which none was calculated, may be lower.", "Without a U, the gap in r²SCAN+rVV10 of a compound with moments on an open d shell can be several times too narrow.", "With spin–orbit coupling a gap in r²SCAN+rVV10 is usually too narrow, so it needn't be nearer the real one than the gap without.", "r²SCAN+rVV10 can choose the wrong magnetic order, or give one to a crystal that really has none."], "caution": "The crystal's structure or ground state is in some doubt; see the notes after the results.", "structure": {"cell": {"a": 4.499, "c": 22.043}, "sites": [["Mg", "3a", 0, 0, 0], ["Mn", "3a", 0, 0, 0.4995], ["Te", "3a", 0, 0, 0.1267], ["Te", "3a", 0, 0, 0.6231]], "relaxed_in": "r²SCAN+rVV10", "starting_structure": "a calculated one from the Alexandria database"}, "values": {"mean_charges_e": {"Mg": 1.6, "Mn": 0.99, "Te": -1.29}, "charges_of_unlike_sites_e": {"Te1": -1.14, "Te2": -1.45}, "mean_basin_volumes_Å3": {"Mg": 7.5, "Mn": 17.4, "Te": 51.9}}, "ground_state": {"method": "r²SCAN+rVV10", "program": "our DFT code", "energy_above_hull_meV_per_atom": 23, "magnetic_order": "antiferromagnetic"}, "notes_on_the_results": {"notes": ["The remaining notes are on the crystal's structure and ground state.", "In its magnetic order, a distortion strains the crystal by up to 0.4%, which is averaged out in the structure that is given."]}, "run_times": {"this_property": ["Our DFT code, r²SCAN+rVV10 single point with Bader charges (8 atoms, 160 k-points, spin-polarised): 23 s on 16 vCPUs (AMD EPYC)."]}}